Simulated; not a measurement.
{"formula": "RuAsP", "space_group": "Pmn2_1", "property": "Raman spectrum", "method": {"name": "harmonic modes at Γ, from force constants, Born charges and Raman tensors by perturbation theory in r²SCAN, with Placzek's formula for a powder's areas at 532 nm and 300 K, off resonance", "program": "The DFT code, with our own scripts for the modes, their symmetries and their areas", "known_error": "In our tests on 40 insulators, half of 110 measured Raman lines were met within 1.4%, and nine in ten within 7%; the line of largest area was the one that is measured strongest in 8 of 10 crystals (whose spectra we took from memory), and no efficiency was set against a measured one."}, "notes": ["Strongest means of largest area. Widths aren't calculated, and a narrow line may stand taller.", "Only a few kinds of bond are examined in naming a mode's motion, so it may also stretch others.", "Stability away from Γ wasn't calculated."], "caution": "Some of these results are doubtful; see the notes after them.", "values": {"lines_allowed_by_symmetry": 15, "strongest_line_cm-1": 226, "strongest_line_percent_of_area": 37, "strongest_line_efficiency_1e-9_per_cm_per_sr": 4800, "total_efficiency_1e-9_per_cm_per_sr": 13000, "lines": [{"frequency_cm-1": 139, "symmetry": "A2", "area_percent_of_strongest": 10, "kinetic_energy_and_motion": "As 98%"}, {"frequency_cm-1": 176, "symmetry": "B1", "area_percent_of_strongest": 7, "kinetic_energy_and_motion": "As 64%, Ru 29%"}, {"frequency_cm-1": 178, "symmetry": "A1", "area_percent_of_strongest": 3, "kinetic_energy_and_motion": "As 58%, Ru 32%"}, {"frequency_cm-1": 189, "symmetry": "A2", "area_percent_of_strongest": "<1", "kinetic_energy_and_motion": "Ru 97%"}, {"frequency_cm-1": 204, "symmetry": "B2", "area_percent_of_strongest": 3, "kinetic_energy_and_motion": "As 51%, Ru 41%"}, {"frequency_cm-1": 226, "symmetry": "A1", "area_percent_of_strongest": 100, "kinetic_energy_and_motion": "Ru 64%, As 35%"}, {"frequency_cm-1": 229, "symmetry": "B2", "area_percent_of_strongest": 25, "kinetic_energy_and_motion": "Ru 68%, As 29%"}, {"frequency_cm-1": 253, "symmetry": "A2", "area_percent_of_strongest": 27, "kinetic_energy_and_motion": "P 97%; stretches Ru–P"}, {"frequency_cm-1": 272, "symmetry": "A1", "area_percent_of_strongest": 24, "kinetic_energy_and_motion": "As 58%, Ru 40%"}, {"frequency_cm-1": 274, "symmetry": "B2", "area_percent_of_strongest": 6, "kinetic_energy_and_motion": "As 62%, Ru 37%"}, {"frequency_cm-1": 282, "symmetry": "B1", "area_percent_of_strongest": 6, "kinetic_energy_and_motion": "P 78%, Ru 22%; stretches Ru–P"}, {"frequency_cm-1": 367, "symmetry": "A1", "area_percent_of_strongest": 42, "kinetic_energy_and_motion": "P 85%; stretches As–P"}, {"frequency_cm-1": 396, "symmetry": "A1", "area_percent_of_strongest": 9, "kinetic_energy_and_motion": "P 87%; stretches Ru–P"}, {"frequency_cm-1": 403, "symmetry": "B2", "area_percent_of_strongest": 4, "kinetic_energy_and_motion": "P 84%; stretches As–P"}, {"frequency_cm-1": 449, "symmetry": "B2", "area_percent_of_strongest": 1, "kinetic_energy_and_motion": "P 89%; stretches Ru–P"}], "optical_modes_by_where_symmetry_allows_them": {"Raman": "3A2", "Raman and infrared": "5A1 + 2B1 + 5B2"}, "mean_electronic_permittivity": 18.7}, "structure": {"cell": {"a": 2.947, "b": 5.284, "c": 6.049}, "sites": [["Ru", "2a", 0, 0.2332, 0], ["As", "2a", 0, 0.4119, 0.3769], ["P", "2a", 0, 0.0772, 0.6367]], "relaxed_in": "r²SCAN", "starting_structure": "a calculated one from the Open Quantum Materials Database"}, "ground_state": {"method": "r²SCAN", "program": "dft", "energy_above_hull_meV_per_atom": 6, "magnetic_order": "none"}, "notes_on_the_results": {"notes": ["In the vibration at 226 cm⁻¹, with the largest move of an atom taken as 0.1 Å, the first-order changes of length include +0.04 to +0.09 Å for Ru–P (2.35 Å long), +0.06 Å for As–P (2.37 Å long) and −0.13 to −0.06 Å for Ru–As (2.47 to 2.50 Å long, and changing most at 2.47).", "With a least direct gap of only 1.04 eV in r²SCAN, the Raman strengths are rough, and in our test a gap of 1.2 eV gave ZnO the wrong strongest line. They grow fast as a gap narrows, so any error in the gap shows in them, and a laser of 2.33 eV that is near the real gap, or above it, gives other strengths, by resonance.", "Polar modes are given at their transverse frequencies, with only the Raman area that is scattered within about 15 cm⁻¹ of those. Their longitudinal and oblique waves scatter at other frequencies, up to 466 cm⁻¹, and are left out of the lines, the total and the shares.", "The remaining notes are on the crystal's structure and ground state.", "At its size, the gap in r²SCAN is typically 20 to 40% too narrow, by our tests, and can be under half the real one."]}, "run_times": {"this_property": ["r²SCAN DFPT Γ-point phonons, permittivity and Born charges with their ground state (6 atoms, 270 k-points, further k-points of its own for the field's response): 35 s on 16 vCPUs (AMD EPYC).", "r²SCAN DFPT Raman tensors and χ⁽²⁾ with their ground state (6 atoms, 160 k-points, 840-point k-mesh for the density and further k-points of its own for the field's response): 3.5 min on 16 vCPUs (AMD EPYC).", "Together these used 66 vCPU-minutes."]}}